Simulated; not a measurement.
{"formula": "ZnSO4", "space_group": "I-4", "property": "Bader charges", "method": {"name": "r²SCAN, with Bader's analysis of the density", "program": "our DFT code", "known_error": "In our tests on over 100 crystals, our DFT code's and VASP's mean charges of an element differed by 0.01 e in the median, and by about 0.3 e at most, in perchlorates, where our DFT code's match a calculation with all the electrons."}, "notes": ["A Bader charge is not an oxidation state: in a salt it's usually smaller, and in an alloy it also counts how the atoms share the space.", "Our own script averages the atoms' charges, and gives any maximum of the density on a bond between two like atoms of a non-metal or metalloid to those atoms.", "The remaining notes are on the crystal's structure and ground state.", "The gap in r²SCAN is typically 20 to 30% too narrow, by our tests."], "structure": {"cell": {"a": 4.9, "c": 7.466}, "sites": [["Zn", "2a", 0, 0, 0], ["S", "2c", 0, 0.5, 0.25], ["O", "8g", 0.149, 0.2999, 0.1385]], "relaxed_in": "r²SCAN", "starting_structure": "a calculated one from the Alexandria database"}, "values": {"mean_charges_e": {"Zn": 1.45, "S": 4.1, "O": -1.39}, "mean_basin_volumes_Å3": {"Zn": 11.1, "S": 3.5, "O": 17.6}}, "ground_state": {"method": "r²SCAN", "program": "our DFT code", "energy_above_hull_meV_per_atom": 15, "magnetic_order": "none"}, "notes_on_the_results": {"notes": ["The basins leave out 5% of the cell, where the density is under 0.001 electrons per bohr³.", "The remaining notes are on the crystal's structure and ground state.", "The crystal lies 15 meV per atom above another structure of this formula, one built by analogy with a form of MgSO₄, in space group Cmcm.", "Another structure of this formula, a measured one (COD 9009831) in space group Pnma, lies 12 meV per atom below the crystal."]}, "run_times": {"this_property": ["Our DFT code, r²SCAN single point with Bader charges (6 atoms, 432 k-points): 12 s on 4 vCPUs (Intel Xeon)."]}}